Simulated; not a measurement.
{"formula": "Li2CoMn(PO4)2", "space_group": "P2_1/m", "property": "refractive index and optical absorption", "method": {"name": "r²SCAN+U by independent particles, moved to HSE06's gap, without excitons, local fields, phonons or spin–orbit coupling", "program": "dft", "known_error": "We have no test on magnets, and in our tests on 54 other crystals with direct gaps over 1.2 eV, it missed the refractive index measured below the gap by 3% on average."}, "notes": ["In a magnet one shift for all transitions is crude, and those within an ion's own shell, which colour many such crystals, are missing.", "The onsets share the error of HSE06's gap. In our tests on 44 magnetic insulators of 3d metals, HSE06 missed the measured gap, mostly an edge of absorption, by 0.7 eV on average, and was usually too wide.", "Coordinates of k are in the reciprocal axes of the conventional cell.", "The remaining notes are on the crystal's structure and ground state.", "In our tests on oxides, the gap in r²SCAN with a U missed measured ones by 0.5 eV on average, and was about as often too wide as too narrow.", "r²SCAN+U can choose the wrong magnetic order, or give one to a crystal that really has none."], "caution": "Some of these results are doubtful; see the notes after them.", "values": {"refractive_index_at_long_wavelengths": 1.68, "electronic_permittivity": 2.82, "refractive_index_at_589_nm": 1.7, "birefringence_at_long_wavelengths": 0.008, "birefringence_at_589_nm": 0.007, "abbe_number": 64, "onset_of_direct_absorption_at_1_per_μm_eV": 4.49, "onset_above_band_gap_eV": 0.09, "onset_of_direct_absorption_at_10_per_μm_eV": 7.41, "direct_absorption_at_589_nm_per_μm": 0, "efficiency_of_an_ideal_solar_cell_0.5_μm_thick_by_direct_absorption_percent": 0.0}, "structure": {"cell": {"a": 4.705, "b": 6.018, "c": 10.335, "beta": 90.03}, "sites": [["Li", "2a", 0, 0, 0], ["Li", "2d", 0.5, 0, 0.5], ["Co", "2e", 0.032, 0.25, 0.2787], ["Mn", "2e", 0.4787, 0.25, 0.7775], ["P", "2e", 0.5927, 0.25, 0.0954], ["P", "2e", 0.9199, 0.25, 0.5876], ["O", "2e", 0.2434, 0.25, 0.5909], ["O", "2e", 0.2684, 0.25, 0.1007], ["O", "2e", 0.7108, 0.25, 0.9563], ["O", "2e", 0.7938, 0.25, 0.4501], ["O", "4f", 0.2123, 0.5461, 0.3409], ["O", "4f", 0.271, 0.547, 0.8351]], "relaxed_in": "r²SCAN+U (U = 2.3 eV on Co and 1.7 eV on Mn)", "starting_structure": "a calculated one from the Materials Project"}, "ground_state": {"method": "r²SCAN+U", "program": "dft", "energy_above_hull_meV_per_atom": 2, "magnetic_order": "antiferromagnetic"}, "notes_on_the_results": {"notes": ["Every transition is moved up by 1.25 eV, which makes the least direct gap 4.45 eV, as in HSE06. The band gap in HSE06 is 4.40 eV, and without phonons nothing is absorbed between the two.", "The transition across r²SCAN+U's least direct gap, at the zone-boundary point k = (0.5, 0, 0), is forbidden or nearly so: its Kane energy 2|p|²/m is under 0.01 eV. No transition at that point up to 3.0 eV higher has a mean Kane energy of 1 eV.", "Some polarisation reaches 1 per μm at 4.47 eV, but from 4.58 to 4.98 eV none does, and only at 5.77 eV do they all. The first polarisation lies along b and the last at 41° from c, 90° apart. In between, the strongest absorption falls back to 0.01 per μm, at 4.93 eV.", "Up to 11 eV, the mean ε₂, smoothed by 0.1 eV, has a peak of 0.26 at 5.3 eV.", "A weaker band lies below the main absorption, and the onset at 1 per μm may be either's."]}, "run_times": {"this_property": ["HSE06 single point with band energies (28 atoms, 16 k-points, bands at 6 k-points, spin-polarised): 54 s on 16 vCPUs (AMD EPYC).", "r²SCAN+U single point with independent-particle optics (28 atoms, 120 k-points, 30-point k-mesh for the optics, 186 bands, k·p interpolation between the k-points, spin-polarised): 2.7 min on 16 vCPUs (Intel Xeon).", "r²SCAN+U single point with independent-particle optics (28 atoms, 120 k-points, 1 k-point for the optics, 61 empty bands, spin-polarised): 3.1 min on 16 vCPUs (Intel Xeon).", "Together these used 1.8 vCPU-hours."]}}